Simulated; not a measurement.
{"formula": "SrCrO4", "space_group": "P2_1/c", "property": "the gap, split-off energies, and Rashba and valley splittings of an insulator", "method": {"name": "a study of the band edges with spin–orbit coupling, starting from the crystal as relaxed in r²SCAN", "program": "dft", "settings": {"functional": "r2SCAN"}, "run_in": "r²SCAN with spin–orbit coupling", "as_run": ["The DFT code calculated the crystal again in r²SCAN with spin–orbit coupling, self-consistently and with no atom moved."], "in_general": "The DFT code finds the band edges self-consistently with spin–orbit coupling, on the ground state's structure. A Rashba or other linear coefficient is half the slope at which the spins' branches part, from where time reversal joins them. In r²SCAN, split-off energies lie typically 5% under the measurements in Carrier and Wei (arXiv:cond-mat/0403409). One giant Rashba splitting matches Sakano's photoemission (arXiv:1205.3005). The gaps are too narrow. The DFT code gives the levels and spins. Our own scripts take their differences and slopes, and take the crystal field out of a split-off energy by Hopfield's model."}, "notes": ["The DFT code calculated the crystal again in r²SCAN with spin–orbit coupling, self-consistently and with no atom moved.", "The crystal has an inversion, which with time reversal keeps every level twofold, so no band's spins are split."], "structure": {"cell": {"a": 6.734, "b": 7.392, "c": 8.595, "beta": 126.57}, "sites": [["Sr", "4e", 0.1709, 0.1578, 0.2731], ["Cr", "4e", 0.3119, 0.6652, 0.1971], ["O", "4e", 0.1199, 0.6618, 0.6197], ["O", "4e", 0.2003, 0.5046, 0.2568], ["O", "4e", 0.33, 0.6019, 0.0238], ["O", "4e", 0.4071, 0.2202, 0.1217]], "relaxed_in": "r²SCAN", "starting_structure": "a measured one from the Crystallography Open Database"}, "values": {"band_gap_with_spin–orbit_coupling_in_r²SCAN_in_eV": 3.12, "split-off_energy_of_the_valence_edge_in_r²SCAN_in_eV": null, "spin_splitting_at_the_valence_edge_in_r²SCAN_in_meV": 0, "linear_coefficient_of_the_valence_edge's_spin_splitting_in_r²SCAN_in_eV_Å": 0, "share_of_Rashba's_pattern_in_the_valence_edge's_spins_in_r²SCAN_in_%": 0, "share_of_the_valence_edge's_spins_on_one_axis_in_r²SCAN_in_%": null, "overall_share_of_the_valence_edge's_spins_on_one_axis_in_r²SCAN_in_%": null, "split-off_energy_of_the_conduction_edge_in_r²SCAN_in_eV": null, "spin_splitting_at_the_conduction_edge_in_r²SCAN_in_meV": 0, "linear_coefficient_of_the_conduction_edge's_spin_splitting_in_r²SCAN_in_eV_Å": 0, "share_of_Rashba's_pattern_in_the_conduction_edge's_spins_in_r²SCAN_in_%": 0, "share_of_the_conduction_edge's_spins_on_one_axis_in_r²SCAN_in_%": null, "overall_share_of_the_conduction_edge's_spins_on_one_axis_in_r²SCAN_in_%": null, "valley_splitting_of_the_valence_edge_in_r²SCAN_in_meV": 0}, "notes_on_the_results": {"notes": ["Band gap with the coupling: 3.12 eV, indirect, from the zone-boundary point k = (0.5, 0, 0) to a point near k = (0.12, 0.21, 0.17), against 3.12 eV without it. At the valence edge's k-point the direct gap is only 40 meV wider. Here k is in the reciprocal axes of the conventional cell.", "Without the coupling, neither edge is a threefold level that lies clear of the other bands, so no split-off energy is given."]}, "run_times": {"this_calculation": ["r²SCAN+SOC single point with band energies (24 atoms, 36 k-points, with a search for the band edges over many further k-points): 24 s on 16 vCPUs (AMD EPYC)."]}}